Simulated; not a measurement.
{"material": "PdSn₄ on ZnS(110)", "family": "metallic compounds on III–V and II–VI semiconductors", "design": {"semiconductor": "ZnS", "face": "(110)", "contact": "PdSn4"}, "name": "PdSn₄ on ZnS(110)", "semiconductor": "ZnS", "semiconductor_face": "(110)", "contact": "PdSn4", "contact_structure": "relaxed from COD 1536196", "contact_space_group": "Ccce", "spin": "none, so any magnetic order is left out", "terminating_element": null, "segregated_element": null, "method": "Periodic cells of alternating semiconductor and contact, each with two interfaces and its own orientation of the contact, which takes the strain. The learned potential PET-MAD chose each cell's endings and arrangement. Our DFT code then relaxed all but the semiconductor's middle in r²SCAN (PAW, 480 eV). A barrier joins r²SCAN's Fermi level to the bulk's HSE06 band edges through the electrostatic potential in that middle, with spin–orbit coupling in the valence edge. It and the interface energy are means of the cell's two interfaces. The interface energy is against the bulk semiconductor and the strained contact, whose strain energy is the learned potential's, at the chemical potentials given, which are in the middle of any range that is left free, and against the pure element for any added atoms. That with no reservoir has each cell at the potentials that favour it least, of those that the two crystals allow. A relaxation has settled once its forces are under 0.12 eV/Å and the next step promises under 0.03 eV, or once they are under 0.35 eV/Å and two steps have gained under 0.03 eV.", "check_against_measurements": {"summary": "This method failed its comparison with measurements on such contacts. Against 47 published barriers of cleanly laid contacts on III–V crystals, nearly all pure metals and two on an antimony-covered face, it was 0.30 eV off (root mean square), and 0.19 eV too low on average. The difference between two contacts on one crystal was 0.22 eV off, which is worse than the 0.17 eV of predicting none, though the difference between two semiconductors under one metal did beat that. These compounds, the ordered alloys and interface energies are unchecked. So these values are this method's, and aren't known to be a real contact's.", "properties": {}}, "notes": ["every interface is clean and at 0 K; the search lets the outer 3 to 4 Å of each crystal mix, which for a reactive metal can take up most or all of the contact, as that may be only 11 Å thick", "the search is short and can miss the lowest arrangement, and the barriers have no image lowering or band bending", "the k-mesh is shifted to leave out the zone's centre, so states at a band's very edge aren't sampled; a negative barrier means that the Fermi level lies in the band, and its size is rough", "VASP supplied the band edges' small steps from the k-mesh to the true extrema, and the spin–orbit shift", "the comparison with measurements above has no II–VI crystal; in a separate one, electron barriers on ZnS, ZnTe and CdTe were nearly 0.4 eV too low"], "caution": "Some of these results are doubtful; see the notes after them.", "electron_barrier_eV": 1.29, "hole_barrier_eV": 2.07, "hse06_band_gap_eV": 3.36, "interface_energy_J_per_m2": 0.76, "interface_energy_with_no_reservoir_J_per_m2": 1.05, "values_are": "means over the cells", "cells_without_a_result": 0, "barrier_standard_error_eV": 0.13, "barrier_standard_error_is": "from these cells' scatter", "chemical_potentials_against_the_elements_eV": {"Zn": -0.98, "S": -0.98, "Pd": -0.63, "Sn": -0.16}, "cells": [{"contact_face": "(131)", "contact_strains_percent": [5.3, -4.9], "area_angstrom2": 82.1, "formula": "Pd8S56Sn34Zn52", "electron_barrier_eV": 1.16, "hole_barrier_eV": 2.2, "interface_energy_J_per_m2": 0.7, "rough_electron_barriers_at_the_semiconductors_upper_and_lower_faces_from_the_field_in_its_middle_eV": [0.97, 1.36], "k_mesh": [4, 4, 1], "largest_force_eV_per_angstrom": 0.076, "relaxation_settled": true, "thickest_mixed_layer_angstrom": 0.0, "contact_atoms": 42, "contact_atoms_over_3.6_angstrom_from_the_semiconductors": 28, "structure_from_the_learned_potential": {"lattice_angstrom": [[7.62, 5.388, 0.0], [-7.62, 5.388, 0.0], [0.193, -2.636, 39.422]], "species": ["Sn", "Sn", "Sn", "Sn", "Sn", "Pd", "Sn", "Pd", "Sn", "Sn", "Sn", "Sn", "S", "S", "S", "Zn", "S", "Zn", "Zn", "Zn", "Zn", "S", "S", "S", "S", "Zn", "S", "S", "S", "S", "Zn", "Zn", "Zn", "Zn", "Zn", "Zn", "Zn", "Zn", "S", "S", "S", "S", "S", "S", "S", "S", "Zn", "Zn", "Zn", "Zn", "S", "S", "S", "S", "Zn", "Zn", "Zn", "Zn", "S", "S", "S", "S", "Zn", "Zn", "Zn", "Zn", "S", "S", "S", "S", "Zn", "Zn", "Zn", "Zn", "S", "S", "S", "S", "Zn", "Zn", "Zn", "Zn", "S", "S", "S", "S", "Zn", "Zn", "Zn", "Zn", "S", "S", "S", "S", "Zn", "Zn", "Zn", "Zn", "S", "S", "S", "S", "Zn", "Zn", "Zn", "Zn", "Zn", "Zn", "Zn", "S", "S", "Zn", "S", "S", "Zn", "S", "S", "S", "Zn", "S", "Sn", "Sn", "Sn", "Sn", "Pd", "Sn", "Sn", "Sn", "Sn", "Sn", "Pd", "Sn", "Sn", "Sn", "Sn", "Pd", "Pd", "Sn", "Sn", "Sn", "Sn", "Sn", "Sn", "Sn", "Sn", "Pd", "Pd", "Sn", "Sn", "Sn"], "cartesian_positions_angstrom": [[-6.335, 5.774, -17.491], [2.443, 5.326, -17.554], [-1.979, 7.093, -16.407], [3.138, 8.469, -16.557], [-1.837, 1.372, -16.554], [4.577, 4.242, -16.173], [2.366, 2.615, -15.902], [0.827, 7.027, -16.188], [-0.1, 4.322, -15.849], [-0.226, 9.47, -15.53], [-3.765, 5.068, -13.826], [3.9, 5.224, -13.774], [1.863, 6.766, -13.507], [-5.682, 6.793, -13.416], [-1.943, 6.787, -13.362], [-0.063, 5.404, -13.389], [-1.885, 1.499, -13.313], [-0.027, 10.865, -13.298], [1.896, 8.024, -11.51], [1.915, 2.701, -11.448], [-1.908, 8.069, -11.423], [0.01, 9.422, -11.45], [0.006, 4.045, -11.47], [3.818, 4.064, -11.428], [-3.835, 4.034, -11.407], [-1.909, 2.702, -11.358], [1.899, 6.742, -9.56], [-5.723, 6.749, -9.547], [-1.898, 6.733, -9.526], [5.731, 6.729, -9.49], [0.01, 10.756, -9.527], [0.007, 5.377, -9.546], [-3.818, 5.418, -9.51], [3.81, 5.424, -9.506], [1.906, 8.078, -7.63], [-1.901, 8.081, -7.613], [1.901, 2.698, -7.62], [-1.9, 2.702, -7.594], [3.81, 4.041, -7.632], [-3.811, 4.044, -7.629], [0.003, 4.051, -7.629], [0.004, 9.427, -7.62], [1.908, 6.737, -5.725], [-1.906, 6.734, -5.717], [-1.905, 1.343, -5.71], [1.906, 1.35, -5.723], [-3.811, 5.388, -5.709], [0.003, 0.001, -5.706], [0.003, 5.392, -5.708], [3.809, 5.386, -5.71], [-3.81, 4.041, -3.81], [0.0, 9.429, -3.81], [0.0, 4.041, -3.81], [3.81, 4.041, -3.81], [-1.905, 8.082, -3.81], [1.905, 2.694, -3.81], [1.905, 8.082, -3.81], [-1.905, 2.694, -3.81], [-1.905, 6.735, -1.905], [1.905, 1.347, -1.905], [1.905, 6.735, -1.905], [-1.905, 1.347, -1.905], [0.0, 0.0, -1.905], [3.81, 5.388, -1.905], [-3.81, 5.388, -1.905], [0.0, 5.388, -1.905], [0.0, 9.429, 0.0], [3.81, 4.041, 0.0], [-3.81, 4.041, 0.0], [0.0, 4.041, 0.0], [1.905, 2.694, 0.0], [-1.905, 2.694, 0.0], [-1.905, 8.082, 0.0], [1.905, 8.082, 0.0], [1.905, 1.347, 1.905], [-1.905, 1.347, 1.905], [-1.905, 6.735, 1.905], [1.905, 6.735, 1.905], [3.81, 5.388, 1.905], [0.0, 5.388, 1.905], [-7.62, 5.388, 1.905], [-3.81, 5.388, 1.905], [3.81, 4.041, 3.81], [0.0, 4.041, 3.81], [0.0, 9.429, 3.81], [-3.81, 4.041, 3.81], [-1.905, 2.694, 3.81], [1.905, 8.082, 3.81], [1.905, 2.694, 3.81], [-1.905, 8.082, 3.81], [-1.902, 1.336, 5.724], [1.902, 6.739, 5.735], [1.906, 1.341, 5.711], [-1.905, 6.74, 5.724], [0.003, 5.39, 5.701], [-3.807, 5.388, 5.696], [3.802, 5.384, 5.717], [0.004, -0.009, 5.709], [-3.815, 4.024, 7.593], [0.009, 4.038, 7.62], [0.013, 9.43, 7.638], [3.794, 4.054, 7.665], [-1.907, 8.121, 7.593], [-1.906, 2.705, 7.6], [1.906, 2.678, 7.596], [1.909, 8.052, 7.657], [-0.0, 5.42, 9.488], [-3.75, 5.334, 9.492], [-0.052, 10.757, 9.544], [-1.899, 6.756, 9.489], [-5.71, 6.666, 9.497], [3.813, 5.376, 9.596], [5.694, 6.751, 9.536], [1.915, 6.75, 9.618], [1.944, 2.942, 11.024], [-0.004, 4.047, 11.409], [-0.034, 9.489, 11.507], [-3.804, 4.198, 11.476], [1.948, 8.196, 11.492], [3.82, 4.061, 11.598], [-2.019, 2.464, 11.946], [-1.895, 7.712, 11.973], [0.704, 4.7, 14.077], [1.906, 7.359, 14.002], [3.366, 4.069, 14.257], [-7.699, 5.188, 14.129], [-5.233, 6.965, 14.652], [-2.42, 5.243, 14.772], [4.588, 6.375, 14.847], [-2.146, 8.23, 15.496], [0.482, 8.611, 15.925], [-0.591, 2.63, 15.872], [-4.856, 4.53, 16.59], [-0.02, 5.947, 16.894], [2.598, 4.188, 16.871], [-2.2, 4.27, 17.477], [1.594, 1.62, 17.374], [4.33, 7.066, 17.814], [6.985, 5.18, 17.664], [-3.252, 6.889, 18.026], [1.14, 7.997, 18.721], [-0.094, 3.187, 18.975], [4.286, 4.436, 19.744], [-5.888, 5.89, 19.918], [-3.257, 4.154, 20.07], [-0.536, 9.617, 20.262], [3.235, 6.983, 20.361], [-1.656, 7.05, 20.756], [0.904, 5.366, 20.722], [-1.483, 1.414, 21.009]]}, "structure_relaxed_in_r2scan": {"lattice_angstrom": [[7.62, 5.388, 0.0], [-7.62, 5.388, 0.0], [0.258, -2.434, 39.535]], "species": ["Sn", "Sn", "Sn", "Sn", "Sn", "Pd", "Sn", "Pd", "Sn", "Sn", "Sn", "Sn", "S", "S", "S", "Zn", "S", "Zn", "Zn", "Zn", "Zn", "S", "S", "S", "S", "Zn", "S", "S", "S", "S", "Zn", "Zn", "Zn", "Zn", "Zn", "Zn", "Zn", "Zn", "S", "S", "S", "S", "S", "S", "S", "S", "Zn", "Zn", "Zn", "Zn", "S", "S", "S", "S", "Zn", "Zn", "Zn", "Zn", "S", "S", "S", "S", "Zn", "Zn", "Zn", "Zn", "S", "S", "S", "S", "Zn", "Zn", "Zn", "Zn", "S", "S", "S", "S", "Zn", "Zn", "Zn", "Zn", "S", "S", "S", "S", "Zn", "Zn", "Zn", "Zn", "S", "S", "S", "S", "Zn", "Zn", "Zn", "Zn", "S", "S", "S", "S", "Zn", "Zn", "Zn", "Zn", "Zn", "Zn", "Zn", "S", "S", "Zn", "S", "S", "Zn", "S", "S", "S", "Zn", "S", "Sn", "Sn", "Sn", "Sn", "Pd", "Sn", "Sn", "Sn", "Sn", "Sn", "Pd", "Sn", "Sn", "Sn", "Sn", "Pd", "Pd", "Sn", "Sn", "Sn", "Sn", "Sn", "Sn", "Sn", "Sn", "Pd", "Pd", "Sn", "Sn", "Sn"], "cartesian_positions_angstrom": [[-6.328, 5.729, -17.552], [2.408, 5.312, -17.63], [-2.044, 7.057, -16.391], [3.076, 8.472, -16.589], [-1.761, 1.312, -16.648], [4.55, 4.254, -16.24], [2.362, 2.561, -15.902], [0.773, 7.002, -16.207], [-0.084, 4.372, -15.95], [-0.268, 9.44, -15.557], [-3.743, 5.054, -13.769], [3.92, 5.272, -13.808], [1.891, 6.779, -13.462], [-5.678, 6.77, -13.404], [-1.917, 6.76, -13.307], [-0.022, 5.401, -13.416], [-1.857, 1.518, -13.306], [-0.037, 10.838, -13.313], [1.9, 8.022, -11.488], [1.928, 2.709, -11.465], [-1.9, 8.078, -11.416], [0.018, 9.427, -11.433], [0.019, 4.047, -11.47], [3.83, 4.075, -11.454], [-3.825, 4.021, -11.363], [-1.893, 2.699, -11.352], [1.906, 6.736, -9.535], [-5.713, 6.76, -9.544], [-1.891, 6.739, -9.508], [5.738, 6.728, -9.477], [0.022, 10.762, -9.53], [0.012, 5.377, -9.558], [-3.81, 5.427, -9.505], [3.819, 5.416, -9.53], [1.913, 8.082, -7.629], [-1.894, 8.087, -7.613], [1.906, 2.705, -7.629], [-1.897, 2.704, -7.596], [3.817, 4.044, -7.631], [-3.806, 4.048, -7.615], [0.004, 4.052, -7.626], [0.013, 9.431, -7.613], [1.91, 6.737, -5.717], [-1.902, 6.737, -5.709], [-1.902, 1.344, -5.703], [1.908, 1.355, -5.719], [-3.81, 5.392, -5.714], [0.007, 0.004, -5.715], [0.005, 5.392, -5.719], [3.811, 5.386, -5.722], [-3.81, 4.041, -3.81], [0.0, 9.429, -3.81], [0.0, 4.041, -3.81], [3.81, 4.041, -3.81], [-1.905, 8.082, -3.81], [1.905, 2.694, -3.81], [1.905, 8.082, -3.81], [-1.905, 2.694, -3.81], [-1.905, 6.735, -1.905], [1.905, 1.347, -1.905], [1.905, 6.735, -1.905], [-1.905, 1.347, -1.905], [0.0, 0.0, -1.905], [3.81, 5.388, -1.905], [-3.81, 5.388, -1.905], [0.0, 5.388, -1.905], [0.0, 9.429, 0.0], [3.81, 4.041, 0.0], [-3.81, 4.041, 0.0], [0.0, 4.041, 0.0], [1.905, 2.694, 0.0], [-1.905, 2.694, 0.0], [-1.905, 8.082, 0.0], [1.905, 8.082, 0.0], [1.905, 1.347, 1.905], [-1.905, 1.347, 1.905], [-1.905, 6.735, 1.905], [1.905, 6.735, 1.905], [3.81, 5.388, 1.905], [0.0, 5.388, 1.905], [-7.62, 5.388, 1.905], [-3.81, 5.388, 1.905], [3.81, 4.041, 3.81], [0.0, 4.041, 3.81], [0.0, 9.429, 3.81], [-3.81, 4.041, 3.81], [-1.905, 2.694, 3.81], [1.905, 8.082, 3.81], [1.905, 2.694, 3.81], [-1.905, 8.082, 3.81], [-1.902, 1.341, 5.721], [1.904, 6.738, 5.723], [1.908, 1.341, 5.706], [-1.901, 6.739, 5.716], [0.004, 5.389, 5.706], [-3.802, 5.391, 5.701], [3.805, 5.388, 5.718], [0.003, -0.005, 5.712], [-3.807, 4.028, 7.588], [0.012, 4.037, 7.613], [0.013, 9.436, 7.628], [3.8, 4.046, 7.639], [-1.901, 8.119, 7.595], [-1.902, 2.703, 7.614], [1.909, 2.676, 7.6], [1.912, 8.062, 7.646], [0.012, 5.432, 9.482], [-3.74, 5.327, 9.499], [-0.047, 10.769, 9.539], [-1.893, 6.756, 9.482], [-5.7, 6.666, 9.494], [3.823, 5.358, 9.577], [5.694, 6.752, 9.539], [1.932, 6.746, 9.57], [1.956, 2.907, 11.062], [0.016, 4.048, 11.381], [-0.001, 9.428, 11.444], [-3.812, 4.217, 11.489], [2.001, 8.126, 11.494], [3.811, 4.083, 11.563], [-2.013, 2.505, 11.945], [-1.931, 7.725, 11.96], [0.601, 4.592, 14.075], [1.977, 7.142, 13.943], [3.312, 4.087, 14.406], [-7.783, 4.948, 14.01], [-5.592, 7.063, 14.585], [-2.35, 5.282, 14.871], [4.721, 6.292, 14.734], [-2.173, 8.251, 15.647], [0.549, 8.453, 15.805], [-0.732, 2.498, 16.0], [-4.884, 4.534, 16.454], [0.072, 5.87, 16.959], [2.548, 4.131, 17.046], [-2.164, 4.304, 17.53], [1.546, 1.549, 17.35], [4.072, 7.25, 17.803], [7.0, 5.016, 17.622], [-3.321, 6.779, 18.144], [1.08, 8.004, 18.734], [0.021, 3.245, 19.007], [4.31, 4.616, 19.601], [-5.864, 6.033, 19.978], [-3.128, 4.192, 20.157], [-0.5, 9.701, 20.266], [3.241, 7.094, 20.435], [-1.659, 7.179, 20.764], [0.954, 5.462, 20.776], [-1.485, 1.465, 21.081]]}}, {"contact_face": "(201)", "contact_strains_percent": [5.8, -6.7], "area_angstrom2": 82.1, "formula": "Pd10S56Sn36Zn55", "electron_barrier_eV": 1.42, "hole_barrier_eV": 1.94, "interface_energy_J_per_m2": 0.82, "k_mesh": [4, 4, 1], "largest_force_eV_per_angstrom": 0.068, "relaxation_settled": true, "thickest_mixed_layer_angstrom": 0.0, "contact_atoms": 46, "contact_atoms_over_3.6_angstrom_from_the_semiconductors": 33, "structure_from_the_learned_potential": {"lattice_angstrom": [[7.62, 5.388, 0.0], [-7.62, 5.388, 0.0], [-0.882, 2.559, 40.766]], "species": ["Sn", "Sn", "Sn", "Pd", "Sn", "Sn", "Sn", "Pd", "Sn", "Sn", "Sn", "S", "S", "S", "Zn", "Zn", "S", "Zn", "S", "Zn", "S", "S", "S", "Zn", "Zn", "Zn", "Zn", "Zn", "Zn", "Zn", "S", "S", "S", "S", "S", "S", "S", "S", "Zn", "Zn", "Zn", "Zn", "S", "S", "S", "S", "Zn", "Zn", "Zn", "Zn", "S", "S", "S", "S", "Zn", "Zn", "Zn", "Zn", "S", "S", "S", "S", "Zn", "Zn", "Zn", "Zn", "S", "S", "S", "S", "Zn", "Zn", "Zn", "Zn", "S", "S", "S", "S", "Zn", "Zn", "Zn", "Zn", "S", "S", "S", "S", "Zn", "Zn", "Zn", "Zn", "S", "S", "S", "S", "Zn", "Zn", "Zn", "Zn", "Zn", "Zn", "Zn", "Zn", "S", "S", "S", "S", "S", "S", "S", "Zn", "Zn", "Zn", "Zn", "S", "Zn", "Zn", "Zn", "S", "S", "S", "Zn", "S", "Sn", "Sn", "Sn", "Pd", "Pd", "Sn", "Sn", "Sn", "Pd", "Sn", "Sn", "Sn", "Pd", "Sn", "Sn", "Sn", "Sn", "Sn", "Pd", "Sn", "Sn", "Sn", "Sn", "Pd", "Sn", "Sn", "Sn", "Sn", "Pd", "Sn", "Sn", "Sn", "Sn", "Pd", "Sn"], "cartesian_positions_angstrom": [[4.063, 6.86, -15.758], [-1.876, 9.466, -15.35], [1.966, 3.987, -15.005], [-0.446, 5.448, -15.166], [-2.893, 4.262, -14.721], [1.145, 9.142, -14.72], [-5.723, 6.618, -13.812], [3.988, 5.269, -13.634], [1.416, 6.376, -13.354], [6.507, 6.292, -13.242], [-1.9, 7.751, -11.961], [-3.782, 4.069, -11.595], [0.044, 4.153, -11.523], [3.812, 4.071, -11.479], [1.874, 2.767, -11.37], [-1.852, 2.806, -11.363], [-0.076, 9.537, -11.456], [1.905, 8.212, -11.384], [-5.71, 6.702, -9.563], [-3.801, 5.323, -9.622], [-1.899, 6.72, -9.54], [1.911, 6.766, -9.531], [5.711, 6.769, -9.507], [0.03, 5.362, -9.547], [3.821, 5.41, -9.539], [-0.035, 10.783, -9.478], [1.909, 2.677, -7.64], [-1.911, 8.093, -7.626], [1.92, 8.087, -7.606], [-1.908, 2.718, -7.593], [3.804, 4.047, -7.646], [-3.809, 4.062, -7.646], [0.013, 4.041, -7.627], [0.002, 9.424, -7.608], [1.91, 6.733, -5.716], [-1.903, 6.736, -5.73], [-1.909, 1.346, -5.715], [1.906, 1.349, -5.726], [-3.809, 5.388, -5.717], [0.0, 0.004, -5.704], [0.005, 5.386, -5.714], [3.809, 5.379, -5.718], [-3.81, 4.041, -3.81], [0.0, 9.429, -3.81], [0.0, 4.041, -3.81], [3.81, 4.041, -3.81], [-1.905, 8.082, -3.81], [1.905, 2.694, -3.81], [1.905, 8.082, -3.81], [-1.905, 2.694, -3.81], [-1.905, 6.735, -1.905], [1.905, 1.347, -1.905], [1.905, 6.735, -1.905], [-1.905, 1.347, -1.905], [0.0, 0.0, -1.905], [3.81, 5.388, -1.905], [-3.81, 5.388, -1.905], [0.0, 5.388, -1.905], [0.0, 9.429, 0.0], [3.81, 4.041, 0.0], [-3.81, 4.041, 0.0], [0.0, 4.041, 0.0], [1.905, 2.694, 0.0], [-1.905, 2.694, 0.0], [-1.905, 8.082, 0.0], [1.905, 8.082, 0.0], [1.905, 1.347, 1.905], [-1.905, 1.347, 1.905], [-1.905, 6.735, 1.905], [1.905, 6.735, 1.905], [3.81, 5.388, 1.905], [0.0, 5.388, 1.905], [-7.62, 5.388, 1.905], [-3.81, 5.388, 1.905], [3.81, 4.041, 3.81], [0.0, 4.041, 3.81], [0.0, 9.429, 3.81], [-3.81, 4.041, 3.81], [-1.905, 2.694, 3.81], [1.905, 8.082, 3.81], [1.905, 2.694, 3.81], [-1.905, 8.082, 3.81], [-1.902, 1.351, 5.725], [1.906, 6.732, 5.716], [1.904, 1.347, 5.715], [-1.904, 6.734, 5.726], [-0.0, 5.385, 5.716], [-3.809, 5.388, 5.707], [3.814, 5.39, 5.704], [-0.001, -0.001, 5.709], [3.816, 4.037, 7.608], [-3.809, 4.04, 7.615], [-0.001, 9.425, 7.618], [0.0, 4.048, 7.64], [1.902, 2.698, 7.612], [-1.9, 2.698, 7.631], [1.904, 8.079, 7.617], [-1.9, 8.075, 7.635], [3.831, 5.403, 9.488], [-3.801, 5.405, 9.497], [-0.012, 10.756, 9.522], [-0.007, 5.375, 9.557], [-5.73, 6.728, 9.517], [1.906, 6.722, 9.524], [5.731, 6.754, 9.559], [-1.896, 6.744, 9.567], [3.811, 4.019, 11.37], [-3.786, 4.038, 11.391], [-0.0, 9.402, 11.437], [1.883, 2.712, 11.387], [1.93, 8.085, 11.402], [-1.889, 2.676, 11.506], [-1.923, 8.039, 11.52], [-0.004, 4.096, 11.538], [3.765, 5.337, 13.274], [0.01, 10.784, 13.312], [-3.866, 5.341, 13.313], [-5.698, 6.803, 13.332], [5.68, 6.664, 13.397], [1.993, 6.866, 13.391], [-0.008, 5.568, 13.389], [-2.018, 6.754, 13.499], [2.7, 3.417, 14.972], [-4.538, 3.348, 15.103], [-0.057, 9.239, 15.533], [-1.948, 2.316, 15.572], [-2.504, 7.902, 15.695], [-0.041, 4.115, 15.726], [0.059, 1.077, 16.842], [-0.641, 6.647, 17.153], [1.684, 8.122, 17.34], [3.98, 6.647, 17.257], [-4.517, 6.714, 17.297], [4.824, 3.883, 17.958], [-1.456, 2.642, 18.521], [-3.86, 4.1, 18.596], [1.21, 3.99, 18.465], [0.037, 9.387, 19.076], [1.676, 6.672, 19.646], [-1.909, 6.683, 19.92], [3.202, 2.608, 19.883], [0.653, 1.359, 19.987], [4.643, 6.691, 20.467], [-1.326, 3.952, 20.961], [-4.925, 3.976, 21.46], [0.124, 8.04, 21.512], [5.162, 3.952, 21.49], [1.647, 3.958, 21.937], [-4.418, 6.702, 22.519], [-0.388, 1.367, 22.943], [-2.917, 2.627, 22.959], [2.218, 6.695, 23.014], [-1.478, 6.644, 23.305], [0.285, 9.358, 23.923], [4.2, 3.954, 24.374], [1.675, 2.691, 24.439], [-0.966, 4.017, 24.535]]}, "structure_relaxed_in_r2scan": {"lattice_angstrom": [[7.62, 5.388, 0.0], [-7.62, 5.388, 0.0], [-0.892, 2.547, 40.808]], "species": ["Sn", "Sn", "Sn", "Pd", "Sn", "Sn", "Sn", "Pd", "Sn", "Sn", "Sn", "S", "S", "S", "Zn", "Zn", "S", "Zn", "S", "Zn", "S", "S", "S", "Zn", "Zn", "Zn", "Zn", "Zn", "Zn", "Zn", "S", "S", "S", "S", "S", "S", "S", "S", "Zn", "Zn", "Zn", "Zn", "S", "S", "S", "S", "Zn", "Zn", "Zn", "Zn", "S", "S", "S", "S", "Zn", "Zn", "Zn", "Zn", "S", "S", "S", "S", "Zn", "Zn", "Zn", "Zn", "S", "S", "S", "S", "Zn", "Zn", "Zn", "Zn", "S", "S", "S", "S", "Zn", "Zn", "Zn", "Zn", "S", "S", "S", "S", "Zn", "Zn", "Zn", "Zn", "S", "S", "S", "S", "Zn", "Zn", "Zn", "Zn", "Zn", "Zn", "Zn", "Zn", "S", "S", "S", "S", "S", "S", "S", "Zn", "Zn", "Zn", "Zn", "S", "Zn", "Zn", "Zn", "S", "S", "S", "Zn", "S", "Sn", "Sn", "Sn", "Pd", "Pd", "Sn", "Sn", "Sn", "Pd", "Sn", "Sn", "Sn", "Pd", "Sn", "Sn", "Sn", "Sn", "Sn", "Pd", "Sn", "Sn", "Sn", "Sn", "Pd", "Sn", "Sn", "Sn", "Sn", "Pd", "Sn", "Sn", "Sn", "Sn", "Pd", "Sn"], "cartesian_positions_angstrom": [[4.07, 6.877, -15.824], [-1.891, 9.517, -15.377], [1.994, 4.043, -15.028], [-0.436, 5.421, -15.176], [-2.92, 4.257, -14.736], [1.204, 9.196, -14.769], [-5.641, 6.686, -13.823], [3.969, 5.346, -13.629], [1.356, 6.412, -13.356], [6.606, 6.189, -13.255], [-1.938, 7.765, -11.938], [-3.79, 4.042, -11.572], [0.041, 4.113, -11.5], [3.803, 4.098, -11.46], [1.894, 2.766, -11.357], [-1.856, 2.802, -11.323], [-0.085, 9.523, -11.442], [1.901, 8.187, -11.365], [-5.705, 6.692, -9.55], [-3.804, 5.306, -9.614], [-1.907, 6.702, -9.527], [1.896, 6.756, -9.507], [5.709, 6.76, -9.489], [0.023, 5.345, -9.55], [3.811, 5.413, -9.534], [-0.035, 10.78, -9.485], [1.91, 2.67, -7.643], [-1.912, 8.086, -7.635], [1.915, 8.084, -7.601], [-1.908, 2.716, -7.588], [3.804, 4.04, -7.638], [-3.811, 4.052, -7.629], [0.013, 4.036, -7.616], [-0.001, 9.422, -7.603], [1.909, 6.732, -5.707], [-1.903, 6.738, -5.722], [-1.909, 1.344, -5.707], [1.906, 1.348, -5.719], [-3.808, 5.391, -5.719], [-0.0, 0.004, -5.708], [0.003, 5.387, -5.718], [3.809, 5.378, -5.722], [-3.81, 4.041, -3.81], [0.0, 9.429, -3.81], [0.0, 4.041, -3.81], [3.81, 4.041, -3.81], [-1.905, 8.082, -3.81], [1.905, 2.694, -3.81], [1.905, 8.082, -3.81], [-1.905, 2.694, -3.81], [-1.905, 6.735, -1.905], [1.905, 1.347, -1.905], [1.905, 6.735, -1.905], [-1.905, 1.347, -1.905], [0.0, 0.0, -1.905], [3.81, 5.388, -1.905], [-3.81, 5.388, -1.905], [0.0, 5.388, -1.905], [0.0, 9.429, 0.0], [3.81, 4.041, 0.0], [-3.81, 4.041, 0.0], [0.0, 4.041, 0.0], [1.905, 2.694, 0.0], [-1.905, 2.694, 0.0], [-1.905, 8.082, 0.0], [1.905, 8.082, 0.0], [1.905, 1.347, 1.905], [-1.905, 1.347, 1.905], [-1.905, 6.735, 1.905], [1.905, 6.735, 1.905], [3.81, 5.388, 1.905], [0.0, 5.388, 1.905], [-7.62, 5.388, 1.905], [-3.81, 5.388, 1.905], [3.81, 4.041, 3.81], [0.0, 4.041, 3.81], [0.0, 9.429, 3.81], [-3.81, 4.041, 3.81], [-1.905, 2.694, 3.81], [1.905, 8.082, 3.81], [1.905, 2.694, 3.81], [-1.905, 8.082, 3.81], [-1.903, 1.352, 5.721], [1.906, 6.732, 5.712], [1.905, 1.347, 5.713], [-1.903, 6.735, 5.721], [0.0, 5.386, 5.72], [-3.808, 5.389, 5.711], [3.815, 5.39, 5.709], [-0.001, 0.0, 5.714], [3.817, 4.036, 7.605], [-3.809, 4.04, 7.612], [0.001, 9.424, 7.614], [0.002, 4.046, 7.636], [1.904, 2.696, 7.616], [-1.899, 2.696, 7.632], [1.906, 8.078, 7.618], [-1.899, 8.073, 7.637], [3.837, 5.404, 9.489], [-3.8, 5.401, 9.505], [-0.009, 10.756, 9.523], [-0.004, 5.377, 9.554], [-5.725, 6.726, 9.513], [1.91, 6.718, 9.513], [5.736, 6.751, 9.547], [-1.896, 6.739, 9.556], [3.82, 4.021, 11.358], [-3.788, 4.025, 11.381], [0.006, 9.396, 11.42], [1.895, 2.705, 11.392], [1.929, 8.073, 11.401], [-1.882, 2.675, 11.503], [-1.918, 8.037, 11.517], [0.006, 4.089, 11.513], [3.789, 5.36, 13.252], [0.006, 10.772, 13.308], [-3.851, 5.329, 13.301], [-5.688, 6.796, 13.332], [5.698, 6.679, 13.38], [1.987, 6.855, 13.387], [-0.013, 5.56, 13.364], [-2.01, 6.742, 13.476], [2.715, 3.397, 14.947], [-4.569, 3.332, 15.109], [-0.076, 9.257, 15.537], [-1.974, 2.385, 15.582], [-2.496, 7.906, 15.698], [0.004, 4.119, 15.704], [0.043, 1.127, 16.827], [-0.618, 6.651, 17.162], [1.662, 8.139, 17.334], [3.963, 6.623, 17.234], [-4.547, 6.747, 17.309], [4.799, 3.892, 17.976], [-1.497, 2.611, 18.533], [-3.854, 4.086, 18.553], [1.122, 4.004, 18.496], [0.005, 9.372, 19.104], [1.678, 6.7, 19.648], [-1.882, 6.686, 19.957], [3.186, 2.596, 19.893], [0.664, 1.334, 19.952], [4.61, 6.692, 20.49], [-1.345, 3.916, 20.976], [-4.917, 3.984, 21.44], [0.128, 8.054, 21.512], [5.15, 3.956, 21.483], [1.661, 3.943, 21.936], [-4.393, 6.694, 22.559], [-0.388, 1.36, 22.982], [-2.921, 2.62, 22.966], [2.193, 6.731, 22.999], [-1.465, 6.661, 23.293], [0.269, 9.318, 23.934], [4.23, 3.949, 24.421], [1.708, 2.723, 24.447], [-0.916, 4.039, 24.558]]}}], "notes_on_the_results": {"notes": ["in cell 1 the two interfaces together are rich in the semiconductor's anions, as the search could choose among a face's endings and add atoms; a real contact with fewer to draw on could have another barrier", "the search could add or remove atoms at the chemical potentials given, as if from a reservoir, and the interface energy includes what that gained; had the two crystals been their only source, with pure elements left over, the same cells would give 1.05 J/m², or less if those elements reacted in turn", "the calculated gap is 0.2 to 0.4 eV narrower than the measured one"]}, "run_times": ["structure search with the learned potential PET-MAD, 2 runs (150 to 157 atoms): 622 to 1,235 s each on 16 vCPUs (AMD EPYC).", "r²SCAN relaxation in our DFT code, 2 runs (150 to 157 atoms): 189 to 775 s each on 16 vCPUs (AMD EPYC, Intel Xeon).", "r²SCAN single point in our DFT code (150 atoms): 1,337 s on 16 vCPUs (AMD EPYC).", "r²SCAN single point in our DFT code (157 atoms): 340 s on 60 vCPUs (Intel Xeon)."]}